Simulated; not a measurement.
{"formula": "LaRh2Bi2", "space_group": "P2_1/m", "property": "electric field gradients and quadrupole couplings", "method": {"name": "r²SCAN", "program": "dft", "known_error": "In our tests on 74 crystals, 83 quadrupole couplings of various elements lay typically 10% from the measured ones, and within 25% four times in five, though small ones can be far off."}, "notes": ["The gradients are for atoms at rest. Vzz is the tensor's principal value of largest size. A coupling is the size of eQVzz/h, for the isotope's tabulated quadrupole moment Q (Stone, IAEA, INDC(NDS)-0833, 2021, and for Bi arXiv:2503.19488). A site's number counts its element's sites in the structure's order. The gradients are calculated with harder PAW data than usual, which can change the gradients at elements other than Bi by about a tenth.", "Spin–orbit coupling is left out, which can move the gradients at and beside Bi. In our tests it moved some heavy elements' by next to nothing, and Bi's in Bi₂Se₃ by over half."], "caution": "Some of these results are doubtful; see the notes after them.", "values": {"sites": {"La": {"Vzz_1e21_V_per_m2": -3.95, "asymmetry": 0.7, "isotope": "139La", "quadrupole_coupling_size_MHz": 19.7, "highest_NQR_line_MHz": 4.0}, "Rh1": {"Vzz_1e21_V_per_m2": 1.84, "asymmetry": 0.68}, "Rh2": {"Vzz_1e21_V_per_m2": -5.08, "asymmetry": 0.91}, "Bi1": {"Vzz_1e21_V_per_m2": 12.8, "asymmetry": 0.31, "Vzz_axis": "towards a neighbouring Rh", "isotope": "209Bi", "quadrupole_coupling_size_MHz": 131, "highest_NQR_line_MHz": 21.6}, "Bi2": {"Vzz_1e21_V_per_m2": -28.5, "asymmetry": 0.26, "Vzz_axis": "along c", "isotope": "209Bi", "quadrupole_coupling_size_MHz": 291, "highest_NQR_line_MHz": 48.2}}}, "structure": {"cell": {"a": 4.846, "b": 4.793, "c": 10.235, "beta": 92.8}, "sites": [["La", "2e", 0.2209, 0.25, 0.2381], ["Rh", "2e", 0.2602, 0.25, 0.6226], ["Rh", "2e", 0.8249, 0.25, 0.0089], ["Bi", "2e", 0.3029, 0.25, 0.8813], ["Bi", "2e", 0.7491, 0.25, 0.5005]], "relaxed_in": "r²SCAN", "starting_structure": "a calculated one from the Alexandria database"}, "ground_state": {"method": "r²SCAN", "program": "dft", "energy_above_hull_meV_per_atom": 13, "magnetic_order": "none"}, "notes_on_the_results": {"notes": ["By Löwdin's projections, Bi1's p orbital along the axis of Vzz holds 1.11 electrons, and the two across it 1.13 each on average; Bi2's p orbital along the axis of Vzz holds 1.22 electrons, and the two across it 1.03 each on average. These counts move charge from anions to cations, so they compare only between sites with like neighbours, and to about 0.03 electron. In our tests an imbalance of under 0.2 electron followed the gradient poorly.", "At La, Rh1 and Rh2, a coarser mesh of k-points may change the gradient by up to a quarter, or by 0.04 × 10²¹ V/m² where it is small.", "Where the asymmetry is near 1, Vzz's sign and axis say little.", "The remaining notes are on the crystal's structure and ground state.", "Learned potentials relaxed some other structures of this formula and put them higher, and DFT didn't calculate them, so one may still be lower."]}, "run_times": {"this_property": ["r²SCAN single point with electric field gradients, 2 runs (10 atoms, 800 eV cutoff): 1.9 min (858 k-points) and 3.2 min (1,716 k-points) on 16 vCPUs (AMD EPYC).", "r²SCAN single point (10 atoms, 384 k-points): 18 s on 16 vCPUs (AMD EPYC).", "Together these used 86 vCPU-minutes."]}}